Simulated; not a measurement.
{"formula": "NiVF6", "space_group": "P-1", "property": "pair of antisites", "of": {"defect": "Ni and V on each other's sites", "charge": 0}, "method": {"name": "r²SCAN+U (U = 2.4 eV on Ni and 1 eV on V) supercell, relaxed in a fixed cell", "program": "dft", "known_error": "It wasn't checked against measurement; in our tests larger cells changed it by up to 0.52 eV, and may change it by more where the two atoms aren't neighbours or leave their sites."}, "notes": ["Two nearby atoms of unlike elements, from among Ni and V, were exchanged in an antiferromagnetic supercell of 96 atoms that repeats every 10.0 Å, and all atoms were relaxed in the fixed cell.", "Only the neutral defect was calculated, though in a crystal with a gap a charged one may cost less.", "The remaining notes are on the crystal's structure and ground state.", "The crystal's structure is within 0.1 Å of space group R-3.", "In our tests on five chlorides and bromides, the gap in r²SCAN with a U was up to 1.5 eV too narrow. We have tested no fluoride, whose gap may be several eV too narrow.", "r²SCAN+U can choose the wrong magnetic order, or give one to a crystal that really has none.", "With a U, an order of the d orbitals can distort a crystal far more than it really does."], "caution": "Some of these results are doubtful; see the notes after them.", "values": {"energy_to_exchange_two_nearby_atoms_eV": 2.32}, "structure": {"cell": {"a": 4.961, "b": 4.977, "c": 5.298, "alpha": 89.74, "beta": 62.12, "gamma": 60.35}, "sites": [["Ni", "1a", 0, 0, 0], ["V", "1g", 0, 0.5, 0.5], ["F", "2i", 0.1201, 0.141, 0.2649], ["F", "2i", 0.1266, 0.2608, 0.7432], ["F", "2i", 0.4791, 0.3783, 0.2542]], "relaxed_in": "r²SCAN+U (U = 2.4 eV on Ni and 1 eV on V)", "starting_structure": "a calculated one, made by putting other elements into a structure from the Materials Project or the Crystallography Open Database and relaxing it with the learned potential PET-OMat"}, "ground_state": {"method": "r²SCAN+U", "program": "dft", "energy_above_hull_meV_per_atom": 0, "magnetic_order": "antiferromagnetic"}, "notes_on_the_results": {"notes": ["The cheapest pair is Ni–V (3.64 Å), whose exchange takes 2.32 eV.", "The mean distance to the atoms that were nearest to each site goes from 1.99 to 1.86 Å with V on Ni's site (6 F, which end at 1.73 to 1.91 Å) and from 1.85 to 2.00 Å with Ni on V's site (6 F, which end at 1.94 to 2.23 Å).", "The exchanged atoms' moments: V +0.8 μB, against +0.8 on its own site; Ni +1.7 μB, against +1.8 on its own site. Each is counted in a sphere whose size follows the atom's shortest bond, so part of a change can come from that. The crystal's gap in r²SCAN+U is 1.42 eV, and the swap leaves 2.0 electrons in it, about 0.4 eV above the valence band, and 2.0 empty states in it, about 0.7 eV above the valence band, and 3.0 empty states in it, about 1.1 eV above the valence band. Further empty levels lie down to about 0.3 eV under the conduction band, and further filled levels lie up to about 0.3 eV above the valence band.", "With a U, electrons can settle in several states. Those beside the swap weren't fully searched, and no start moved an electron between atoms, so a lower state may have been missed.", "A learned potential (PET-OMat) gave DFT its first guesses, and found no other low minimum by pushing the atoms around this pair, leaving aside any in which it goes back. Also relaxed: Ni–V (3.66 Å), at the same energy; Ni–V (3.63 Å), 0.13 eV higher.", "The remaining notes are on the crystal's structure and ground state.", "The crystal's relaxation began in space group R-3 with 8 atoms in the primitive cell, and didn't keep that symmetry."]}, "run_times": {"this_property": ["The learned potential PET-OMat, relaxations of a supercell with an antisite pair (96 atoms, 3 defect positions): 99 s on 16 vCPUs (AMD EPYC).", "r²SCAN+U relaxation in a fixed cell, 5 runs (96 atoms, 6 k-points, spin-polarised): from 68 s (6 steps) to 13 min (26 steps) on 16 vCPUs, summing to 38 min.", "r²SCAN+U single point, 10 runs (spin-polarised): from 14 s (16 atoms, 108 k-points) to 4.1 min (96 atoms, 18 k-points) on 16 vCPUs, summing to 20 min.", "r²SCAN+U single point (16 atoms, 36 k-points, spin-polarised): 19 s on 4 vCPUs (Intel Xeon).", "Together these used 16 vCPU-hours.", "Its runs, timed or not, include those on the perfect crystal."]}}